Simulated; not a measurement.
{"formula": "Cs2NpF7", "space_group": "C2/c", "property": "orbital make-up of the electronic states", "method": {"name": "r²SCAN+U (U = 1 eV on Np), with Löwdin's projections of the states", "program": "dft", "known_error": "We haven't tested it with a U on an f shell, and without a U another choice of orbitals often changes a share by 10 to 60% of itself, and typically moves a centre by 0.1 eV, or by 0.3 for an early metal's d and 0.7 for a metal's p."}, "notes": ["The DFT code projects the states on free atoms' orbitals, made orthogonal by Löwdin's method, and our own script averages over energy, so counts and shares are approximate.", "A shell's centre is the mean energy of the middle 80% of its filled states, over all its element's atoms, and its marks are the means around their 10% and 90% points. Its count includes its share of the bonds, so a formally empty shell has one too.", "What a shell has below the lowest energy that is counted, as in the 2s bands of N, O and F, is left out, so its count can be short.", "Energies are from the valence-band top, and states are counted down to −12 eV, or −17 for Cs 5p. A shell may have gaps between its marks, so its centre is a mean and needn't be a level. Weight in a distant band can pull a mark far out, and the centre too.", "The U lowers the filled states of the shell that it acts on and raises the empty ones, so these figures depend on its size.", "In reality the 5f states of Np are much changed by spin–orbit coupling and by correlation, which are left out, so their figures are only a rough guide.", "The shares of the highest filled and the lowest empty state are means over any states that are degenerate with them. Those within 0.3 eV can differ, since a flatter band nearby can outweigh that state.", "The rest of the states lies in shells that aren't named, such as most elements' outer s, or in no orbital, as between the atoms. Most metals' empty p shells aren't projected on, so their neighbours' counts and shares take in part of that weight.", "The empty d shell of Cs isn't projected on, so the other atoms' shares take in part of that weight.", "The d shell of Np is wide enough to take in part of the neighbours' states, so its weight in the filled states can be too high.", "These states are calculated without spin–orbit coupling, which would split Cs 5p.", "The remaining notes are on the crystal's structure and ground state.", "The ground state's moments on neptunium are the spins alone, without the orbital moments that spin–orbit coupling brings. The real moments on neptunium, and their order, may be quite different, or they may vanish.", "With spin–orbit coupling a gap in r²SCAN+U is usually too narrow, so it needn't be nearer the real one than the gap without.", "r²SCAN+U can choose the wrong magnetic order, or give one to a crystal that really has none."], "caution": "The crystal's structure or ground state is in some doubt; see the notes after the results.", "structure": {"cell": {"a": 15.191, "b": 7.294, "c": 8.553, "beta": 128.41}, "sites": [["Cs", "8f", 0.1695, 0.0145, 0.2218], ["Np", "4e", 0, 0.547, 0.25], ["F", "4e", 0, 0.8477, 0.25], ["F", "8f", 0.1036, 0.3065, 0.415], ["F", "8f", 0.0707, 0.3783, 0.0495], ["F", "8f", 0.1607, 0.3802, 0.8424]], "relaxed_in": "r²SCAN+U (U = 1 eV on Np)", "starting_structure": "a calculated one from the Alexandria database"}, "values": {"filled_shells": {"Cs 5p": {"electrons_per_atom": 5.9, "centre_eV": -5.48, "lower_mark_eV": -5.9, "upper_mark_eV": -3.9}, "Np 6d": {"electrons_per_atom": 1.3, "centre_eV": -3.82, "lower_mark_eV": -5.0, "upper_mark_eV": -2.7}, "Np 5f": {"electrons_per_atom": 3.3, "centre_eV": -1.64, "lower_mark_eV": -3.4, "upper_mark_eV": -0.1}, "F 2p": {"electrons_per_atom": 5.5, "centre_eV": -2.55, "lower_mark_eV": -4.1, "upper_mark_eV": -1.4}}, "shares_within_0.3_eV_of_the_valence_band_top_percent": {"Np 5f": 69, "F 2p": 29, "the rest": 2}, "shares_within_0.3_eV_of_the_conduction_band_bottom_percent": {"Np 5f": 83, "F 2p": 15, "the rest": 2}, "shares_of_the_highest_filled_state_percent": {"Np 5f": 66, "F 2p": 32, "the rest": 2}, "shares_of_the_lowest_empty_state_percent": {"Np 5f": 80, "F 2p": 17, "the rest": 3}, "other_spins_edge_below_the_valence_band_top_eV": 1.12, "other_spins_edge_above_the_conduction_band_bottom_eV": 0.84, "top_and_bottom_have_opposite_spins": false}, "ground_state": {"method": "r²SCAN+U", "program": "dft", "energy_above_hull_meV_per_atom": 0, "magnetic_order": "ferromagnetic", "kind_of_order_is_decided_in_this_method": false}, "notes_on_the_results": {"notes": ["The highest energy at which Cs 5p holds most of the states is −5.10 eV, and the next band begins 0.65 eV above that.", "The remaining notes are on the crystal's structure and ground state.", "The crystal's relaxation moved far from the starting structure.", "The magnetic order is undecided, since the lowest states are too close to rank with confidence.", "The gap depends on the order: in r²SCAN+U and on the same k-points, another state, with opposed spins and no net moment, has a gap that is 0.11 eV wider.", "The electrons with a U may settle in several states, and this is the lowest that a search found in this cell."]}, "run_times": {"this_property": ["r²SCAN+U single point with density of states (20 atoms, 4×4×4 k-mesh, 9×9×9 k-mesh for the density of states, spin-polarised): 3.3 min on 16 vCPUs (Intel Xeon)."]}}